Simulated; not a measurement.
{"film": "WSi2", "face": "tetragonal WSi₂(112)", "precursor": "W(CO)6", "co_reactants": ["SiHCl3", "H2"], "about": "A calculated cycle of thermal atomic layer deposition (ALD), in growth on one face of the film itself, so it says nothing of nucleation on another material. Its values are calculated, and use a measurement only where they say so. The precursor and the process may never have been tried, and volatility wasn't calculated. * marks an adsorbed species, (g) a gas and (s) a solid. Formulas show which atoms are joined, and no multiple bonds.", "caveat": "In rev-vdW-DF2's tests of this slab with Cl, CO and an adatom, a finer k-mesh than the energies' moved an energy of adsorption by up to 0.005 eV (0.3%), a wider cell (where the site was the same) by 0.04 eV (2.4%), and more held layers by 0.09 eV (5.5%), where the percentages are of those energies' mean size. Its outer atoms shift off their symmetric places, in patterns that lie within 0.02 eV a cell of one another. The film is taken to be this form of the crystal, though it may grow in another, or be amorphous.", "series": ["Thermal ALD on tetragonal WSi₂(112) with SiHCl3 and then H2, in which the metal's precursor changes", "Thermal ALD on tetragonal WSi₂(112) from W(CO)6, in which the co-reactant changes", "Thermal ALD from W(CO)6 and SiHCl3 and then H2, in which the film or its face changes"], "conditions": "W(CO)6 at 10 Pa for 2 s, then SiHCl3 at 100 Pa for 10 s, then H2 at 100 Pa for 10 s, each followed by 5 s in vacuum.", "method": {"slab": "The slab was cut from the crystal at rev-vdW-DF2's lattice (a = 3.226, c = 7.858 Å), and is 8.4 Å thick, with its lowest 57% of atoms held and Si outermost. In rev-vdW-DF2 it had the lowest surface energy of 19 endings of 9 low-index faces that aren't polar, each in its smallest cell, at chemical potentials midway between those of the film's equilibria with its two neighbouring solids.", "dft": "Plane-wave PAW DFT in our DFT code. Each adsorbed fragment and each step was calculated alone on a slab about 11 to 14 Å wide. Learned potentials proposed poses and paths, and rev-vdW-DF2 gave the structures and the adsorbates' harmonic vibrations. r²SCAN+rVV10, optB88-vdW and RPBE are single points on those. optB88-vdW is close kin to rev-vdW-DF2, so their agreement shows little. RPBE has no dispersion, and can leave a molecule unbound on those structures, which acts as a false barrier to its landing, so its kinetics means little for bulky precursors.", "network": "The steps were listed by rule: the loss of each ligand, the scissions of small fragments, chosen transfers of H and of ligands, and the ways to volatile products. A step outside that list may be faster. A metal complex or silane that any of our cycles doses is taken only in the pose in which it lands, even where a step makes it on the face. Some have a form that is lower by 0.2 to about 2 eV, so such a step can be far too slow. No step here joins C* to C2*, which can matter. ", "rates": "Harmonic transition-state theory, on the adsorbates' own modes less a saddle's lowest, with those under 50 cm⁻¹ raised to that, and ideal gases with their full entropy. There's no tunnelling, and equivalent paths count once. Diffusion and a molecule's landing in its adsorbed state are assumed to have no barrier. An atom joins or leaves a solid, with no barrier, as a bare adatom. On a flat face a lone one usually lies well above the solid, so the last ligand may leave more easily at a real step or island. A metal atom can also do so with one of the face's O, as at a kink, and in a further run with one halogen. Either can give etching, which may or may not be real. Where DFT's layers of a compound film's own elements, or of Al or Zn, gather into islands, atoms also pass straight between those and the solids, which can speed etching as well as growth, though a step's values are a lone adatom's. Other atoms first have to leave theirs.", "simulation": "Our own mean-field rate equations, with 15 sites a nm² and nothing fitted to measurements, ran from the clean face for up to 100 cycles. Residues can go on building up for thousands, so even a growth that isn't marked as still changing may later fall, or stop. By-products never return, one with a metal, Si or B but no C or H leaves no faster than its vapour pressure in that functional allows (where it isn't also a reactant, and the calculated solids and 100 Pa of O2 can make it up; RPBE's is often many powers of ten above the others', and can give false etching), and the face keeps its structure. In a cycle, residues stay on top and block the face, and a solid that their chemical potentials favour is only noted. The precursor was also run by itself, on the steps that all its cycles on this face share, and once more with its metal's carbides, nitrides, oxides and phosphides free to grow and one atomic layer of the film within reach. Any carbon of its own can also become graphite, with no barrier, in a third such run, and in no other. In those three its own O, and its N except on a nitride, are crowded as its other fragments are. No other solid has a surface of its own, so the model can miss the growth of an oxide that ends a real window. The cycles ended sooner only where they repeated exactly, or were very slow to integrate. Any others are marked as still changing if their deposit varied by over 5% plus 0.005 atoms a nm² in the last 30, unless they swing. A swing's mean can depend on the time steps. The metal and each calculated compound of the film's two elements can grow, with no barrier to nucleation or to mixing, though a bare metal atom reaches a compound only through its pure solid, and one atomic layer of the earlier film can react in each cycle, or in the whole of a reactant's run by itself. Many windows rest on that depth. Si or B that nothing takes up stays adsorbed, so its dose limits itself by assumption. Bare foreign adatoms that are under 1e-20 a site name no solid, unless the face also holds islands of them, or bare carbon chains.", "crowding": "A fragment's binding weakens as in DFT's layers of it, or of one with the same two or more atoms other than H, and steeply beyond the densest, which a small cell can make too sharp for a large ligand. Any other, and NH3, is raised by the layer's spreading pressure times its van der Waals footprint, and if it's volatile by at most its binding. Any attraction in DFT's layers is left out, unless single atoms gather into islands. A gas with a calculated vapour pressure counts as volatile above 1e-4 Pa, a sharp switch that can itself start or stop the growth. Only this cycle's own layers lend their curves, so another cycle on this face may crowd the same fragment differently. A molecule that may lie on top of the layer takes almost no room, so one that evaporates slowly can pile up past a layer. A metal complex's saddle is raised as its reactants are, and any other by the mean of its two sides. There are no hydrogen bonds between unlike species, so NH3 and H2O are hindered too much. In 5678 of our rev-vdW-DF2 calculations of a fragment or a saddle in a layer of another, made after this rule was chosen, the mean rise was 0.52 eV, and 0.80 eV by this rule, whose mean error was 0.50 eV (77% of the rises' mean size). 40% of those layers were of O, CO, Cl or F, and 75% on pure metals. A full layer can jam, since a step's products need their whole size in it, which can give a false lack of growth. Growth can be very sensitive to those sizes: making one residue 7% smaller cut one cycle's a hundredfold, and giving fragments that differ only in H their own sizes, in place of one, moved some onsets by over 200 K, in several functionals alike. The model also assumes that H crowds only H, that bare metal atoms crowd only each other, that a co-reactant's own O, N, halogen, Si, B, Al or Zn species crowd only each other (but for O beside a halide or oxide precursor), and that all the rest crowd each other. In DFT's layers those groups do crowd each other. The assumption stands in for a real layer's defects and for reactions on top of it, so the groups' amounts can add up to more than a real face holds. One further run has a single group."}, "checks_against_measurements": ["This model missed our pass mark against published processes (70% of each outcome right, and temperatures within 50 K, better than guessing their median and 75% in order). So did an earlier version, whose cases guided its changes. It ran at its own doses, on flat faces, and is fitted to no case, but wasn't built blind to any. Growth counted, self-limited or not, at any temperature that the paper tried, unless one foreign solid stayed favoured. The figures are rev-vdW-DF2's. Its new cases are too few for a pass. Of 6 processes that grew the metal, it grew it in 3, but all of those are just old cases with one more dose. In 6 that grew an oxide or a nitride, it grew no metal, but nothing else either. For 7 precursors, its temperatures of decomposition were a mean 219 K from the published ones (42% of the absolute temperature; +162 K with its sign), or 120 K (23%; +40 K) if their carbon can become graphite, against 85 K for guessing their median. Many of the published ones are only upper bounds, and one is disputed. On the old cases, which are no test of the changes, it grew the metal in 19 of the 24 that did (RPBE in 4, and rev-vdW-DF2 in 2 if every adsorbate crowds every other), and wrongly in 3 of the 11 that didn't. It was off by 78 K (16%; +58 K) in 18 lowest reported temperatures of growth, against 47 K for guessing, and by 267 K (50%; +255 K) in 8 of decomposition, or 126 K (24%; +37 K) with graphite, against 86 K. Temperatures outside 50 to 650 °C count as those ends, and without graphite 9 of the 15 precursors didn't decompose below 650 °C. Most of the processes that grew the metal burn the ligands of Ru, Rh or Ir, and none confirms the model's growth from a chloride, or of a silicide or an aluminide.", "Against the tabulated enthalpies of 26 whole reactions of 12 precursors (halides, carbonyls and RuO₄), for each molecule of precursor, the mean absolute error was 1.57 eV (47% of the mean size) in rev-vdW-DF2, 1.59 (47%) in r²SCAN+rVV10, 1.94 (57%) in optB88-vdW and 1.76 (52%) in RPBE. Every one was too far uphill in every method, so the methods' spread doesn't show this error. VASP repeated three of them in all but RPBE, and was a further 0.05 to 0.36 eV uphill (2% to 13% of the error). In rev-vdW-DF2, 93 differences between them of over 0.3 eV (5.1 on average) were 15% off, and 95% had the right sign. So rev-vdW-DF2 missed our pass mark (0.5 eV and 15%). For 3 that burn two precursors' ligands, the mean absolute error was 5.53 eV (8.9% of the mean size) in rev-vdW-DF2, 4.46 (7.1%) in r²SCAN+rVV10, 5.67 (9.1%) in optB88-vdW and 4.88 (7.8%) in RPBE. So rev-vdW-DF2 missed our pass mark (the same).", "Against 15 barriers of small molecules on Ru, Rh, Ir and NiAl, derived from measurements (three are those of functionals that match molecular beams, one of them RPBE), the mean absolute error was 0.41 eV (46% of the mean size) in rev-vdW-DF2, 0.50 (55%) in r²SCAN+rVV10, 0.35 (39%) in optB88-vdW and 0.16 (18%) in RPBE. On average rev-vdW-DF2 put the 7 from the gas 0.56 eV (77%) too low, the 5 splittings on the surface 0.29 eV (31%) too low and the 3 recombinations 0.28 eV (22%) too high. In rev-vdW-DF2, 29 differences between them of over 0.2 eV (0.87 on average) were 58% off, and 86% had the right sign. So rev-vdW-DF2 missed our pass mark (0.2 eV and 25%, with differences under 50% off and 85% right in sign). RPBE met it. Trends between faces are barely tested. No measured case had a halogen, a precursor or a large ligand, or was on Mo or a silicide.", "Against 9 binding energies of H, O and small molecules on Ru, Rh and Ir, derived from measurements, the mean absolute error was 0.33 eV (29% of the mean size) in rev-vdW-DF2, 0.49 (43%) in r²SCAN+rVV10, 0.33 (29%) in optB88-vdW and 0.29 (25%) in RPBE. In rev-vdW-DF2, all of them were too strong. RPBE's error is mostly that of NH₃ and two alkanes, which it binds too weakly or not at all. In rev-vdW-DF2, 7 differences between them of over 0.2 eV (0.61 on average) were 25% off, and 100% had the right sign. So rev-vdW-DF2 missed our pass mark (0.2 eV and 25%, with differences under 50% off and 85% right in sign). Trends between faces are barely tested. No measured case had a halogen, a precursor or a large ligand, or was on Mo or a compound."], "this_network": {"fragments": 61, "steps": {"with a saddle": 83, "with no saddle on their lowest proposed path": 3, "dropped, since a fragment of theirs falls apart by itself": 2}, "layers": 16}, "how_steps_are_given": "Each functional's list is the reaction energy and the barrier (electronic, in eV), and log10 of the rate constant per second at 200, 300 and 400 °C. All are for the bare face, and count from reactants that lie apart, so crowding changes them. A rate is the constant times each reactant's coverage, and a landing's is for one site at its dose's pressure. The bonds and the prefactor are rev-vdW-DF2's, and the prefactor goes with the electronic barrier at 300 °C. The lists of fastest steps rank only scissions, chosen transfers and desorption, and not additions or most other reverse steps, which may be faster.", "cycle": {"simulation": "rev-vdW-DF2's at 250 °C", "outcome": "self-limited growth, off the film's composition, with solid WC favoured", "its last cycle's balance for each W atom, to two figures, without traces but with side reactions, which an endless supply of gas can make huge": "W(CO)6(g) → W(s) + 6 CO(g)", "route": "One closed route along that cycle's net flows, for one unit of W. Others run beside it, so its net reaction needn't be the balance. On balance this route takes up no SiHCl3 and H2.", "net": {"reaction": "W(CO)6(g) → W(s) + 6 CO(g)", "electronic energy, and free energy at 200, 300 and 400 °C with each gas at 1 bar, in eV": {"rev-vdW-DF2": [4.96, 1.2, 0.48, -0.22], "r²SCAN+rVV10": [5.09, 1.32, 0.61, -0.1], "optB88-vdW": [4.96, 1.2, 0.48, -0.22], "RPBE": [4.41, 0.64, -0.07, -0.78]}, "agreement": "The functionals disagree on the sign at 300 °C, where they differ by up to 0.68 eV, or 166% of its mean size.", "by_other_methods": {"about": "Enthalpy at 298 K, partly from measurement. The gases and the solid's free atoms are in each method, in Gaussians, with rev-vdW-DF2's vibrations. The atoms condense by their elements' measured enthalpies of sublimation (CRC Handbook, 2000), and a compound forms from its elements in rev-vdW-DF2. It has no spin–orbit coupling, whose lowering of a heavy atom would put deposition further downhill. No rate or simulation uses it. Against the tabulated enthalpies of 12 reductions of gaseous halides and oxides by H₂, the mean absolute error was 0.46 eV (20% of the mean size) in ωB97M-V, 0.55 (23%) in ωB97M(2) and 0.35 (15%) in CCSD(T). So ωB97M-V missed our pass mark (0.5 eV and 15%). On the 26 reactions by which the slabs' methods were checked, the mean absolute error was 0.72 eV (21% of the mean size) in ωB97M-V, 0.85 (25%) in ωB97M(2) and 0.32 (9.4%) in CCSD(T). On the 3 that burn ligands, the mean absolute error was 1.68 eV (2.7% of the mean size) in ωB97M-V, 1.68 (2.7%) in ωB97M(2) and 0.32 (2.1%) in CCSD(T) (on the 1 that gave a value). No scored case had Rh or Ir.", "enthalpy_at_25_°C_eV": {"CCSD(T)": 2.73, "ωB97M-V": 2.24, "ωB97M(2)": 3.42}}}, "doses": [{"dose": "W(CO)6", "sum": "W(CO)6(g) → W(CO)2* + 4 CO(g)", "steps": [{"step": "W(CO)6(g) → W(CO)6*", "rev-vdW-DF2": [-0.75, 0.0, 3.6, 3.6, 3.6], "r²SCAN+rVV10": [-0.94, 0.0, 3.6, 3.6, 3.6], "optB88-vdW": [-0.85, 0.0, 3.6, 3.6, 3.6], "RPBE": [0.83, 0.83, -11.0, -9.3, -8.1]}, {"step": "W(CO)6* → W(CO)5* + CO*", "rev-vdW-DF2": [-0.4, 0.28, 8.9, 9.4, 9.8], "r²SCAN+rVV10": [-0.49, 0.18, 10.0, 10.3, 10.5], "optB88-vdW": [0.37, 8.0, 8.6, 9.1], "RPBE": [-0.07, 0.5, 6.6, 7.5, 8.2], "bonds_at_the_saddle": "W–C 2.74 Å", "log10_prefactor": 11.9}, {"step": "W(CO)5* → W(CO)4* + CO*", "rev-vdW-DF2": [-0.48, 6.4, 7.7, 8.6], "r²SCAN+rVV10": [-0.35, 0.78, 5.0, 6.5, 7.5], "optB88-vdW": [-0.27, 0.68, 6.1, 7.4, 8.3], "RPBE": [-0.35, 0.35, 9.6, 10.3, 10.8], "bonds_at_the_saddle": "W–C 2.99 Å", "log10_prefactor": 13.4}, {"step": "W(CO)4* → W(CO)3* + CO*", "note": "Its lowest proposed path had no saddle. Any further barrier is the height of a pose on that path over the lowest one.", "rev-vdW-DF2": [-0.21, 10.1, 10.6, 11.1], "r²SCAN+rVV10": [-0.13, 10.0, 10.6, 11.0], "optB88-vdW": [-0.24, 0.24, 10.5, 11.0, 11.4], "RPBE": [-0.45, 0.05, 12.5, 12.7, 12.8], "log10_prefactor": 13.2}, {"step": "W(CO)3* → W(CO)2* + CO*", "rev-vdW-DF2": [0.47, 0.75, 4.9, 6.2, 7.2], "r²SCAN+rVV10": [0.54, 0.83, 4.1, 5.6, 6.6], "optB88-vdW": [0.45, 0.78, 4.5, 5.9, 6.9], "RPBE": [0.47, 0.87, 3.6, 5.2, 6.3], "bonds_at_the_saddle": "W–C 2.30 Å", "log10_prefactor": 12.8}, {"step": "CO* → CO(g)", "times": "4", "rev-vdW-DF2": [0.85, 0.85, 7.6, 9.1, 10.0], "r²SCAN+rVV10": [0.83, 0.83, 7.9, 9.3, 10.2], "optB88-vdW": [0.82, 0.82, 7.9, 9.3, 10.2], "RPBE": [0.4, 0.4, 12.5, 13.1, 13.1], "log10_prefactor": 16.5}]}, {"dose": "SiHCl3", "sum": "W(CO)2* → W(s) + 2 CO(g)", "steps": [{"step": "W(CO)2* → W(CO)* + CO*", "rev-vdW-DF2": [1.36, 1.37, -2.3, 0.2, 2.0], "r²SCAN+rVV10": [1.5, 1.5, -3.2, -0.5, 1.4], "optB88-vdW": [1.35, 1.39, -2.5, 0.0, 1.8], "RPBE": [1.43, 1.55, -4.2, -1.4, 0.6], "bonds_at_the_saddle": "W–C 2.56 Å", "log10_prefactor": 12.2}, {"step": "W(CO)* → W* + CO*", "rev-vdW-DF2": [1.33, 1.33, -1.6, 1.0, 2.6], "r²SCAN+rVV10": [1.52, 1.52, -3.6, -0.7, 1.3], "optB88-vdW": [1.31, 1.31, -1.4, 1.0, 2.7], "RPBE": [1.48, 1.48, -3.7, -1.0, 0.9], "bonds_at_the_saddle": "W–C 2.76 Å", "log10_prefactor": 12.6}, {"step": "CO* → CO(g)", "times": "2", "values": "as above"}, {"step": "W* → W(s)", "reaction_energy_eV": {"rev-vdW-DF2": -1.45, "r²SCAN+rVV10": -1.53, "optB88-vdW": -1.44, "RPBE": -1.31}}]}]}, "competing_reactions": {"fastest_steps_of_each_reactant_and_ligand": {"W(CO)6*": [{"step": "W(CO)6* → W(CO)6(g)", "rev-vdW-DF2": [0.75, 0.75, 10.9, 12.2, 13.0], "r²SCAN+rVV10": [0.94, 0.94, 8.9, 10.5, 11.6], "optB88-vdW": [0.85, 0.85, 9.8, 11.3, 12.3], "RPBE": [-0.83, 0.0, 13.0, 13.1, 13.1], "log10_prefactor": 18.7}, {"step": "W(CO)6* → W(CO)5* + CO*", "values": "as above"}], "SiHCl3*": [{"step": "SiHCl3* → SiHCl3(g)", "rev-vdW-DF2": [0.4, 0.4, 12.3, 12.8, 13.1], "r²SCAN+rVV10": [0.41, 0.41, 12.1, 12.7, 13.1], "optB88-vdW": [0.5, 0.5, 11.2, 11.9, 12.4], "RPBE": [-0.22, 0.0, 13.0, 13.1, 13.1], "log10_prefactor": 16.3}, {"step": "SiHCl3* → SiCl3* + H*", "rev-vdW-DF2": [-1.3, 0.46, 7.7, 8.4, 8.9], "r²SCAN+rVV10": [-1.46, 0.52, 7.0, 7.8, 8.5], "optB88-vdW": [-1.28, 0.51, 7.1, 7.9, 8.5], "RPBE": [-1.26, 0.64, 5.7, 6.8, 7.6], "bonds_at_the_saddle": "Si–H 1.60 Å", "log10_prefactor": 12.4}, {"step": "SiHCl3* → SiHCl2* + Cl*", "rev-vdW-DF2": [-1.37, 0.53, 6.5, 7.4, 8.1], "r²SCAN+rVV10": [-1.5, 0.63, 5.4, 6.6, 7.4], "optB88-vdW": [-1.35, 0.56, 6.1, 7.1, 7.9], "RPBE": [-1.32, 0.67, 5.0, 6.2, 7.1], "bonds_at_the_saddle": "Si–Cl 2.20 Å", "log10_prefactor": 12.1}], "H2*": [{"step": "H2* → H2(g)", "rev-vdW-DF2": [0.06, 0.06, 11.3, 11.2, 11.2], "r²SCAN+rVV10": [0.06, 0.06, 11.4, 11.3, 11.2], "optB88-vdW": [0.08, 0.08, 11.1, 11.1, 11.1], "RPBE": [-0.02, 0.0, 12.2, 12.0, 11.8], "log10_prefactor": 11.8}, {"step": "H2* → 2 H*", "rev-vdW-DF2": [-1.08, 3.4, 4.4, 5.1], "r²SCAN+rVV10": [-1.31, 0.6, 3.8, 4.8, 5.4], "optB88-vdW": [-1.08, 0.72, 2.7, 3.8, 4.6], "RPBE": [-1.06, 0.73, 2.5, 3.7, 4.5], "bonds_at_the_saddle": "H–H 0.95 Å", "log10_prefactor": 10.1}], "CO*": [{"step": "CO* → CO(g)", "values": "as above"}, {"step": "CO* → C* + O*", "rev-vdW-DF2": [-0.71, 0.88, 3.2, 4.7, 5.8], "r²SCAN+rVV10": [-0.95, 0.74, 4.6, 5.9, 6.8], "optB88-vdW": [-0.78, 0.86, 3.4, 4.9, 5.9], "RPBE": [-0.42, 1.13, 0.5, 2.5, 3.9], "bonds_at_the_saddle": "C–O 1.80 Å", "log10_prefactor": 12.4}]}, "the_precursor_alone": {"about": "One dose and purge of the precursor on the clean face at 400 °C, in rev-vdW-DF2's simulation.", "gases_given_off_less_taken_up_per_nm2": {"CO(g)": 170, "W(CO)6(g)": -28}, "left_on_each_nm2": {}, "one_of_its_routes": "W(CO)6(g) → W(s) + 6 CO(g)", "steps": [{"step": "W(CO)6(g) → W(CO)6*", "values": "as above"}, {"step": "W(CO)6* → W(CO)5* + CO*", "values": "as above"}, {"step": "W(CO)5* → W(CO)4* + CO*", "values": "as above"}, {"step": "W(CO)4* → W(CO)3* + CO*", "values": "as above"}, {"step": "W(CO)3* → W(CO)2* + CO*", "values": "as above"}, {"step": "W(CO)2* → W(CO)* + CO*", "values": "as above"}, {"step": "W(CO)* → W* + CO*", "values": "as above"}, {"step": "CO* → CO(g)", "times": "6", "values": "as above"}, {"step": "W* → W(s)", "values": "as above"}]}, "by_thermodynamics": {"about": "Each reactant's most favourable overall reaction by itself or with the film, whatever its rate, among the calculated solids and this network's gases, by rev-vdW-DF2's free energy at 300 °C.", "W(CO)6": {"reaction": "8/3 WSi2(s) + W(CO)6(g) → 3 SiO2(s) + 7/3 SiC(s) + 11/3 WC(s)", "electronic energy, and free energy at 200, 300 and 400 °C with each gas at 1 bar, in eV": {"rev-vdW-DF2": [-17.52, -15.44, -15.01, -14.57], "r²SCAN+rVV10": [-19.29, -17.21, -16.78, -16.34], "optB88-vdW": [-18.5, -16.43, -16.0, -15.56], "RPBE": [-12.77, -10.7, -10.27, -9.83]}, "agreement": "The functionals agree on the sign at 300 °C, where they differ by up to 6.51 eV, or 45% of its mean size."}, "SiHCl3": {"reaction": "SiHCl3(g) → 1/4 Si(s) + 3/4 SiCl4(g) + 1/2 H2(g)", "electronic energy, and free energy at 200, 300 and 400 °C with each gas at 1 bar, in eV": {"rev-vdW-DF2": [-0.01, -0.08, -0.09, -0.1], "r²SCAN+rVV10": [0.0, -0.07, -0.08, -0.09], "optB88-vdW": [0.0, -0.06, -0.07, -0.09], "RPBE": [0.08, 0.01, 0.0, -0.01]}, "agreement": "The functionals disagree on the sign at 300 °C, where they differ by up to 0.09 eV."}, "H2": "none"}, "decomposition_in_the_gas": {"method": "Single points in Gaussian bases in our DFT code, on PBE0-D3(BJ) structures, for the single steps that a search with the learned potential OrbMol-v2 found likeliest. Saddles have transition-state theory's rates, and bonds that break without one a ceiling, from rejoining at every collision. The rates are for 10 Pa of the vapour in 100 Pa of N2, and are forward ones alone, so less is lost where the products rejoin. Surfaces, chains and routes of several steps aren't counted, and can be far faster. Against 5 measured rates of silanes' and aluminium alkyls' eliminations at high pressure, the rates were off by a mean factor of 18.1 in ωB97M-V, 19.8 in PBE0-D3(BJ) and 86.0 in r²SCAN-D4. As free-energy barriers, in ωB97M-V, 8 differences between them of over 0.2 eV (0.68 on average) were 29% off, and 100% had the right sign. So ωB97M-V missed our pass mark (tenfold, with differences under 50% off and 85% right in sign). No transition metal's rate was checked, nor the slowing at low pressure. These rates aren't in the simulation.", "W(CO)6": {"no_result": "It isn't given here."}, "SiHCl3": {"fastest_at_400_°C": "SiHCl3 → SiCl2 + HCl", "log10 of the calculated channels' forward rate per second at 200, 300 and 400 °C": {"ωB97M-V": [-18.0, -12.5, -8.6], "PBE0-D3(BJ)": [-16.2, -11.0, -7.4], "r²SCAN-D4": [-15.6, -10.5, -7.0], "ωB97M(2)": [-18.8, -13.1, -9.2], "CCSD(T)": [-18.4, -12.8, -8.9]}}, "H2": {"fastest_at_400_°C": "H2 → 2 H", "log10 of a ceiling on the calculated channels' forward rate per second at 200, 300 and 400 °C": {"ωB97M-V": [-39.8, -31.6, -25.8], "PBE0-D3(BJ)": [-38.0, -30.1, -24.5], "r²SCAN-D4": [-39.4, -31.3, -25.6], "ωB97M(2)": [-39.8, -31.6, -25.8], "CCSD(T)": [-40.2, -31.9, -26.1]}}}}, "simulated_growth": {"about": "Simulated every 25 °C. Growth is the metal's atoms a nm² in the last cycle, and counts from 0.15. It's unlimited, as in chemical vapour deposition, if it's over 30 or if a dose of the precursor by itself still deposits over a quarter as much after 200 to 1,900 s of it, on the shared steps, which lack any traps or routes that this cycle's add. That deposit may then still be changing, by tenfold or more. What one reactant deposits otherwise is named at about that share, and etching is a net loss of the metal. Such rates assume an endless supply of gas. Self-limited growth needn't be saturated, since the cycle may clear the residues that stop a reactant by itself. A window is where growth is self-limited, the metal's share of the deposit is within 9 at.% of the film's, the precursor doesn't go on depositing with its residues, and no foreign solid is named. One is named only if it's favoured at the end of every dose (in unlimited growth, of the precursor's), among the elements and the incomplete set of compounds, nearly all binary, that were calculated. The face also has to hold over one atom a nm² of each of its foreign elements, even if only in whole ligands, so a solid may be favoured within a window too. Of several, the one that gains most for each of its atoms is named, though another may be more stable. All four functionals put every checked deposition from a halide, a carbonyl or RuO4 too far uphill, by about half of its enthalpy's mean size, so a lack of growth, or etching, may be false even where they agree.", "doubt": "Any metal from the precursor by itself grows at this compound face's rates, though it would soon cover the face, so such growth may be false. The precursor's carbon has no sink in the model's main runs, so any that stays shuts the face, and limits the growth by assumption. A lack of deposition by the precursor alone, or a window's upper end, is therefore no sign that it's stable. In the other limit, if its carbon can also become graphite with no barrier, which may be too easy, the precursor alone first goes on depositing at 250 °C in rev-vdW-DF2. Only bare C atoms and chains become graphite, so any other fragments can jam the face, and delay that by over 100 K.", "rev-vdW-DF2": {"outcomes": {"50 to 100 °C": "no growth of WSi2, with solid C favoured", "125 to 175 °C": "no growth of WSi2, with solid SiC favoured", "200 °C": "no growth of WSi2, with solid WC favoured", "225 to 250 °C": "self-limited growth, off the film's composition, with solid WC favoured", "275 to 350 °C": "unlimited growth, off the film's composition, with solid WC favoured", "375 °C": "unlimited growth, off the film's composition, with solid WC favoured; the precursor by itself deposits more if its residues can form WC", "400 to 650 °C": "unlimited growth, off the film's composition"}, "°C": [100, 150, 200, 250, 300, 350, 400], "W in a cycle": [0, 0, 0.021, 0.97, 3.3, 7.6, 16], "Si in a cycle": [0, 0, 0, 0, 0.0087, 0.039, 0.17], "W from the precursor alone, with no sink for its carbon": [0, 0, 0, 0.18, 2.6, 7.4, 15], "W from the precursor alone, if its residues can form solids, and its carbon graphite, with no barrier": [0, 0, 0, 0.18, 2.6, 7.8, 11], "still_changing_in_the_last_cycle": "375 to 450 °C", "C left in broken ligands by its first dose": [0, 0, 0, 0, 0, 0, 0.0083], "at_200_°C_where_the_cycles_give_no_growth": {"left_on_each_nm2": {"Cl*": 4.9, "W(CO)2*": 3.8, "H*": 2.5}, "most_limiting_step": "W(CO)* → W* + CO*, in the dose and purge of H2. Its barrier on the bare face is 1.33 eV. Made ten times faster both ways, it raises the growth a few cycles later from 0.021 to 0.068, the most of 5 tried that pile up no residue. Over the last 20 of 200 more cycles the mean growth is 0.068 with that haste, and 0.021 without. It makes a bare adatom, which real growth may not need."}}, "r²SCAN+rVV10": {"outcomes": {"50 to 175 °C": "no growth of WSi2, with solid C favoured", "200 to 225 °C": "no growth of WSi2, with solid SiC favoured", "250 °C": "no growth of WSi2, with solid WC favoured", "275 to 300 °C": "self-limited growth, off the film's composition, with solid WC favoured", "325 to 375 °C": "unlimited growth, off the film's composition, with solid C favoured", "400 °C": "unlimited growth, off the film's composition, with solid C favoured; the precursor by itself deposits more if its residues can form WC", "425 to 475 °C": "unlimited growth, off the film's composition, with solid C favoured", "500 to 575 °C": "unlimited growth, off the film's composition, with solid SiO2 favoured", "600 to 650 °C": "unlimited growth, off the film's composition"}, "°C": [100, 150, 200, 250, 300, 350, 400], "W in a cycle": [0, 0, 0, 0.064, 1.9, 4.5, 13], "Si in a cycle": [0, 0, 0, 0, 0, 0.0066, 0.038], "W from the precursor alone, with no sink for its carbon": [0, 0, 0, 0.0098, 0.39, 4.3, 11], "the same if its residues can form solids": [0, 0, 0, 0.0098, 0.39, 4.5, 16], "W from the precursor alone, if its residues can form solids, and its carbon graphite, with no barrier": [0, 0, 0, 0.0098, 0.39, 4.5, 16], "still_changing_in_the_last_cycle": "225, 400 to 425 and 475 to 500 °C", "C left in broken ligands by its first dose": [0, 0, 0, 0, 0, 0, 0.011], "at_250_°C_where_the_cycles_give_no_growth": {"left_on_each_nm2": {"Cl*": 4.8, "W(CO)2*": 3.7, "H*": 2.5}, "most_limiting_step": "W(CO)* → W* + CO*, in the dose and purge of H2. Its barrier on the bare face is 1.52 eV. Made ten times faster both ways, it raises the growth a few cycles later from 0.064 to 0.22, the most of 7 tried that pile up no residue. Over the last 20 of 200 more cycles the mean growth is 0.22 with that haste, and 0.064 without. It makes a bare adatom, which real growth may not need."}}, "optB88-vdW": {"outcomes": {"50 to 100 °C": "no growth of WSi2, with solid C favoured", "125 to 175 °C": "no growth of WSi2, with solid SiC favoured", "200 °C": "no growth of WSi2, with solid WC favoured", "225 to 250 °C": "self-limited growth, off the film's composition, with solid WC favoured", "275 to 350 °C": "unlimited growth, off the film's composition, with solid WC favoured", "375 °C": "unlimited growth, off the film's composition, with solid WC favoured; the precursor by itself deposits more if its residues can form WC", "400 °C": "unlimited growth, off the film's composition; the precursor by itself deposits more if its residues can form WC", "425 to 650 °C": "unlimited growth, off the film's composition"}, "°C": [100, 150, 200, 250, 300, 350, 400], "W in a cycle": [0, 0, 0.034, 1.4, 3.6, 9.4, 17], "Si in a cycle": [0, 0, 0, 0, 0, 0.01, 0.023], "W from the precursor alone, with no sink for its carbon": [0, 0, 0, 0.26, 3.2, 9.2, 7.7], "the same if its residues can form solids": [0, 0, 0, 0.26, 3.2, 9.7, 12], "W from the precursor alone, if its residues can form solids, and its carbon graphite, with no barrier": [0, 0, 0, 0.26, 3.2, 9.7, 12], "still_changing_in_the_last_cycle": "375 to 475 °C", "C left in broken ligands by its first dose": [0, 0, 0, 0, 0, 0, 0.008], "at_200_°C_where_the_cycles_give_no_growth": {"left_on_each_nm2": {"Cl*": 4.9, "W(CO)2*": 3.8, "H*": 2.5}, "most_limiting_step": "W(CO)* → W* + CO*, in the dose and purge of H2. Its barrier on the bare face is 1.31 eV. Made ten times faster both ways, it raises the growth a few cycles later from 0.034 to 0.1, the most of 7 tried that pile up no residue. Over the last 20 of 200 more cycles the mean growth is 0.1 with that haste, and 0.034 without. It makes a bare adatom, which real growth may not need."}}, "RPBE": {"outcomes": {"50 to 650 °C": "no growth of WSi2"}, "°C": [100, 150, 200, 250, 300, 350, 400], "W in a cycle": [0, 0, 0, 0, 0, 0, 0], "Si in a cycle": [0, 0, 0, 0, 0, 0, 0], "W from the precursor alone, with no sink for its carbon": [0, 0, 0, 0, 0, 0, 0], "W from the precursor alone, if its residues can form solids, and its carbon graphite, with no barrier": [0, 0, 0, 0, 0, 0, 0], "where_the_film_loses_almost_only_Si,_which_can't_last": "650 °C", "C left in broken ligands by its first dose": [0, 0, 0, 0, 0, 0, 0], "at_400_°C_where_the_cycles_give_no_growth": {"left_on_each_nm2": {"H*": 0.42, "Cl*": 0.12, "Si*": 0.074}, "most_limiting_step": "None was confirmed. Making Cl* + H* → HCl* ten times faster both ways raises the growth a few cycles later from 1.1e-07 to 7.5e-07, the most of 11 tried that pile up no residue, but that gain fades. Over the last 20 of 200 more cycles the mean growth is 3.6e-09 with that haste, and 2.8e-08 without. No other step was followed so long."}}, "rev-vdW-DF2, if every adsorbate crowds every other": {"50 to 150 °C": "no growth of WSi2, with solid C favoured", "175 to 200 °C": "no growth of WSi2, with solid WC favoured", "225 to 350 °C": "no growth of WSi2", "375 °C": "no growth of WSi2; the precursor by itself deposits more if its residues can form WC", "400 to 475 °C": "no growth of WSi2", "500 °C": "unlimited growth", "525 to 650 °C": "unlimited growth, off the film's composition"}, "rev-vdW-DF2, if a metal atom can join or leave the film with one halogen, as at a kink": {"50 to 100 °C": "no growth of WSi2, with solid C favoured", "125 to 175 °C": "no growth of WSi2, with solid SiC favoured", "200 °C": "no growth of WSi2, with solid WC favoured", "225 to 250 °C": "self-limited growth, off the film's composition, with solid WC favoured", "275 to 350 °C": "unlimited growth, off the film's composition, with solid WC favoured", "375 °C": "unlimited growth, off the film's composition, with solid WC favoured; the precursor by itself deposits more if its residues can form WC", "400 to 650 °C": "unlimited growth, off the film's composition"}}, "one_simulated_cycle": {"about": "Cycle 100 of rev-vdW-DF2's simulation at 250 °C, on each nm². Only the largest amounts are given.", "doses": [{"dose": "W(CO)6", "gases_given_off_less_taken_up": {"CO(g)": 4.2, "W(CO)6(g)": -0.97, "H2(g)": 0.028}, "left_after_its_purge": {"Cl*": 4.9, "W(CO)2*": 3.6, "H*": 2.4}, "change_in_solids": {"W(s)": 0.15}}, {"dose": "SiHCl3", "gases_given_off_less_taken_up": {"CO(g)": 0.86, "H2(g)": 0.049}, "left_after_its_purge": {"Cl*": 4.9, "W(CO)2*": 3.1, "H*": 2.3}, "change_in_solids": {"W(s)": 0.43}}, {"dose": "H2", "gases_given_off_less_taken_up": {"CO(g)": 0.78, "H2(g)": -0.078}, "left_after_its_purge": {"Cl*": 4.9, "W(CO)2*": 2.8, "H*": 2.4}, "change_in_solids": {"W(s)": 0.39}}]}, "simulated_window_up_to_400_°C": {"rev-vdW-DF2": "none", "r²SCAN+rVV10": "none", "optB88-vdW": "none", "RPBE": "none", "agreement": "No functional has one.", "rev-vdW-DF2, if every adsorbate crowds every other": "none", "rev-vdW-DF2, if a metal atom can join or leave the film with one halogen, as at a kink": "none", "self-limited growth, without the window's other conditions": {"rev-vdW-DF2": "225 to 250 °C", "r²SCAN+rVV10": "275 to 300 °C", "optB88-vdW": "225 to 250 °C", "RPBE": "none"}}}